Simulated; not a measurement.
{"formula": "Y5Sn2Sb2", "space_group": "Cmce", "property": "Bader charges", "method": {"name": "r²SCAN+rVV10, with Bader's analysis of the density", "program": "our DFT code", "known_error": "In our tests on over 100 crystals, our DFT code's and VASP's mean charges of an element differed by 0.01 e in the median, and by about 0.3 e at most, in perchlorates, where our DFT code's match a calculation with all the electrons."}, "notes": ["Sites are numbered by element in the order of the structure's list, and are given only where an element's atoms differ by 0.05 e or more.", "A Bader charge is not an oxidation state: in a salt it's usually smaller, and in an alloy it also counts how the atoms share the space.", "Our own script averages the atoms' charges, and gives any maximum of the density on a bond between two like atoms of a non-metal or metalloid to those atoms.", "Electrons between the atoms, as in an electride, count as an atom's unless the density has a maximum there.", "The values leave out spin–orbit coupling."], "caution": "The crystal's structure or ground state is in some doubt; see the notes after the results.", "structure": {"cell": {"a": 15.334, "b": 8.117, "c": 8.142}, "sites": [["Y", "4a", 0, 0, 0], ["Y", "16g", 0.1353, 0.1658, 0.3362], ["Sn", "8f", 0, 0.1366, 0.6363], ["Sb", "8d", 0.2027, 0, 0]], "relaxed_in": "r²SCAN+rVV10", "starting_structure": "a calculated one from the Alexandria database"}, "values": {"mean_charges_e": {"Y": 1.56, "Sn": -1.97, "Sb": -1.92}, "charges_of_unlike_sites_e": {"Y1": 1.49, "Y2": 1.58}, "mean_basin_volumes_Å3": {"Y": 18.0, "Sn": 38.3, "Sb": 43.5}}, "ground_state": {"method": "r²SCAN+rVV10", "program": "our DFT code", "energy_above_hull_meV_per_atom": 11, "magnetic_order": "ferromagnetic"}, "notes_on_the_results": {"notes": ["The remaining notes are on the crystal's structure and ground state.", "DFT often gives a metal weak moments that the real one lacks, so this one's may not be real."]}, "run_times": {"this_property": ["Our DFT code, r²SCAN+rVV10 single point with Bader charges (18 atoms, 200 k-points, spin-polarised): 92 s on 16 vCPUs (AMD EPYC)."]}}